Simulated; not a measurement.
{"formula": "Ti2Ni", "space_group": "Fd-3m", "property": "optical response and colour of a metal", "method": {"name": "r²SCAN", "program": "dft", "known_error": "In our tests on 21 metals, its reflectance near 633 nm missed the measured one by 4 percentage points in the median, but by 19 to 28 in copper, TiN and AuAl₂, and in an earlier test by 38 in VN."}, "notes": ["The spectrum is that of independent particles, without local fields or spin–orbit coupling. The free electrons' damping isn't calculated, but taken as 0.1 eV. The transitions between bands are smeared by 0.1 eV, and their lifetimes, which would smooth peaks and dips, are left out.", "A reflectance is a flat surface's at normal incidence, and the colour is that of its mirror reflection in daylight. They and ε are means over polarisations. The film is free-standing and has that mean ε, and the sunlight is AM1.5G. The sphere is far smaller than the wavelength, and a value for a range is a mean over photon energy. The dip is the lowest clear local minimum from 390 to 750 nm, and its place is only rough.", "These are the figures of the magnetic order that is given, and can change much with that order. The plasma energy and colour can be far off if the moments are false.", "The lowest plasmon is taken as the first energy at which ε₁ rises through zero with an ε₂ under 2, or under 5 if that zero is sharp. The strongest peak of energy loss can lie far higher. Over 8 eV ε₁ often grazes zero, so the plasmon can be many eV wide, and another zero could have counted. Its energy hasn't been tested against measurement."], "caution": "The crystal's structure or ground state is in some doubt; see the notes after the results.", "values": {"unscreened_plasma_energy_of_free_electrons_eV": 1.58, "lowest_plasmon_eV": 16.67, "interband_onset_eV": null, "reflectance_percent": {"450 nm": 57, "550 nm": 53, "633 nm": 52, "650 nm": 53}, "permittivity_at_633_nm": {"ε1": 9.0, "ε2": 24}, "dip_in_reflectance": {"wavelength_nm": 630, "reflectance_percent": 52}, "interband_ε2": {"0.5 eV": 74, "0.75 eV": 40, "1 eV": 34, "1.25 eV": 27, "1.5 eV": 25, "2 eV": 24, "3 eV": 24, "5 eV": 9.1}, "colour_CIELAB": {"L*": 78, "a*": 0, "b*": -3, "C*": 3}, "sunlight_absorbed_by_an_opaque_piece_percent": 44, "daylight_through_a_10_nm_film_percent": 17, "absorption_of_a_small_sphere_in_water_um2_per_um3": {"400 to 700 nm": 9.3, "700 to 1350 nm": 4.2}, "mean_interband_ε2_from_800_to_2500_nm": 36}, "structure": {"origin_choice": 2, "cell": {"a": 11.24}, "sites": [["Ti", "16c", 0, 0, 0], ["Ti", "48f", 0.4385, 0.125, 0.125], ["Ni", "32e", 0.2165, 0.2165, 0.2165]], "relaxed_in": "r²SCAN", "starting_structure": "a measured one from the Crystallography Open Database"}, "ground_state": {"method": "r²SCAN", "program": "dft", "energy_above_hull_meV_per_atom": 0, "magnetic_order": "ferromagnetic", "kind_of_order_is_decided_in_this_method": false}, "notes_on_the_results": {"notes": ["The mean ε₁ first rises through zero at 0.62 eV, but with an ε₂ of 50 that is too damped to count as a plasmon. The lowest zero that is sharp, or has little loss, is the plasmon at 16.67 eV.", "The mean ε₂ of the transitions between bands is already over 1 at 0.3 eV, the lowest energy that is looked at, so no onset is given. A clear window, in which it stays under 1 just above the plasmon, is looked for only where the plasmon lies under 5 eV.", "The absorption of a small sphere of it in water has no strong, clear peak between 0.5 and 5 eV, but rises to 57 μm² per μm³ by 5 eV. The sphere's plasmon needs ε₁ near −3.5 and a small ε₂.", "The remaining notes are on the crystal's structure and ground state.", "The magnetic order is undecided, since the lowest states are too close to rank with confidence. DFT often gives a metal weak moments that the real one lacks, so this one's may not be real."]}, "run_times": {"this_property": ["r²SCAN single point with independent-particle optics (24 atoms, 7×7×7 k-mesh, 228 empty bands, spin-polarised): 13 min on 16 vCPUs (AMD EPYC)."]}}